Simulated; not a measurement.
{"what": "Modifying a surface, as before an etch: added S, on bare Ag(111)", "coverage": "4 S atoms in the cell, which is 4.6 per nm², or 1/3 for each (1×1) cell of the unreconstructed face", "series": "The coverage changes, through 1, 3, 4, 6, 9 and 12 in the cell.", "method": "Plane-wave PAW DFT in our DFT code, with a smooth cutoff centred on 570 eV, a shifted 4×4 mesh, a dipole correction, and Gaussian smearing of 0.2 eV, extrapolated to zero. Slabs and gases were relaxed in r²SCAN+rVV10. RPBE and rev-vdW-DF2 are single points on the r²SCAN+rVV10 structures and lattice, and of those only rev-vdW-DF2 has dispersion. The cell keeps the untreated lattice, so a modified layer can be strained. Energies have no zero-point, thermal or spin–orbit terms, and none is a barrier. Each slab's energy had a search for lower electronic states, spin-polarised ones included. Each gas is the lowest of a few shapes, in each functional's own lowest spin, which needn't be the measured ground state.", "starting_surface": "Ag₆₀, over 86.3 Å². The slab was cut from the bulk crystal, with 5 atomic layers. The lowest 2 are held at the bulk's places.", "search": "Basin hopping with short anneals, on the learned potentials PET-MAD-XS and PET-MAD-S (1.6), which have no spin, tried 7,884 structures, with the added atoms on the surface, in its bonds and beneath it. From the lowest, 400 more were tried on another learned potential. The lowest structures on like materials and with other added elements were also tried here, first on a learned potential. The surface's own atoms could move, but none was added or lost. A structure didn't count if a molecule had come off, if two like added atoms had bonded, if one lay among the held atoms, or if it stood over 6 Å above the starting top. DFT calculated 20 of them and relaxed 14, with PET-MAD-S choosing the optimiser's steps. DFT ranked them without spin, apart from the few that had a search for lower states. The lowest in this cell needn't be the real surface's form, nor one that it can reach.", "known_errors": "This kind's check against measurements passed for structures, and missed for energies and levels. In r²SCAN+rVV10, 25 bond lengths of adatoms on metals, Si and Ge were off by a mean 1.3% (0.03 Å), and the commonest site was right in all 30 layers, though for I on Ni(100) the lowest structure was a rebuilt one, and not the measured overlayer. It overbound H, O, Cl and I on metals by a mean 12% of the bond to the free atom (0.41 eV in 14 cases, against a mark of 8%), and by 28% in the four with a halogen. On those 14, rev-vdW-DF2 erred by 12% and RPBE by 5%. They take the lowest calculated coverage, which can be below the measured one. In r²SCAN+rVV10, eight changes of a work function, ionisation energy or electron affinity were off by a mean 38% (0.51 eV, against a mark of 25%), and 11 of 12 measured signs were right. The largest error was 87% (2.6 eV), for O on diamond, where the search found a rebuilt layer that the real surface needn't have. Against nine measured enthalpies of reactions among main-group gases, the bare electronic energies were off by a mean 2% (0.16 eV) in r²SCAN+rVV10, 8% in RPBE, 5% in rev-vdW-DF2 and 2% in HSE06. Against four of tungsten's fluorides, which also lack spin–orbit coupling, r²SCAN+rVV10 overbound by a mean 7% (0.9 eV). Removal energies haven't been checked against measurements, and aren't etch rates. They can jump by several eV between coverages, with how well the hole heals. Of about 1,600 whose remaining atoms another calculation also reached, a fifth were over 10% lower with the rest in its lowest known form. RPBE's removal energies can be far below the others'. In one test each on Si, TiN and HfO₂, relaxing the slabs in RPBE at its own volume raised them by 1, 5 and 19% (up to 0.65 eV), which closed under a fifth of that difference. A second search, twice as hard and from another seed, ended over 0.05 eV a cell above or below the first in 3 of 78 plain overlayers, and in 33 of 76 rebuilt layers. Those 33 differed by a median 3% of the mean reaction energy (0.04 eV), and four by over 10%. On the same structures and one k-point, VASP differed from our DFT code by a mean 0.7% in both 173 reaction energies (0.01 eV) and 100 removal energies (0.03 eV). Lower structures can still have been missed. A rebuilt layer's shift of levels depends on the structure that its search ended in, which all the methods share. In 76 such layers a second search moved it by a mean 22% (0.24 eV) in r²SCAN+rVV10, and by up to 2 eV, with a change of sign. It moved 78 plain overlayers' shifts by a mean 4%, and seven of those by 0.05 to 0.5 eV. ", "lowest_structure_in_r²SCAN+rVV10": "Back bonds broken in the cell: 8. Added atoms that lie beneath a neighbour: 0. Atoms other than H, N, O, S and halogens that lie over 1.2 Å from the starting places that they best match: 1 Ag (up to 4.9 Å; 1 lifted by over 1.5 Å, and at most 2.3). New bonds among the surface's own atoms: 1 Ag–Ag. A structure with no broken back bond, and no added atom beneath a neighbour, is within 0.01 eV for each added atom, which is too near to rank.", "reaction_energies_eV (negative is downhill)": [{"reaction": "1/2 S₂(g) → S(surface)", "mean_from_the_starting_surface": {"r²SCAN+rVV10": -1.39, "RPBE": -0.75, "rev-vdW-DF2": -1.2}, "methods_on_its_sign": "they agree", "mean_from_3_to_4_in_the_cell": {"r²SCAN+rVV10": -1.27, "RPBE": -0.82, "rev-vdW-DF2": -1.12}}, {"reaction": "S(g) → S(surface)", "mean_from_the_starting_surface": {"r²SCAN+rVV10": -3.82, "RPBE": -3.09, "rev-vdW-DF2": -3.66}, "methods_on_its_sign": "they agree"}, {"reaction": "H₂S(g) → S(surface) + H₂(g)", "mean_from_the_starting_surface": {"r²SCAN+rVV10": -0.57, "RPBE": 0.02, "rev-vdW-DF2": -0.43}, "methods_on_its_sign": "too near zero to tell"}], "taking_off_an_atom": {"about": "The energy to take one atom of the surface into the gas, alone or with ligands from within 5 Å. PET-MAD-S ranked up to 12 unlike atoms that have enough within that reach, mostly with only their own and the nearest others, and DFT relaxed what the easiest of those left behind. That had no further search, so each value is an upper bound on its reaction's energy in this cell. A lone atom was taken from a modified site. Bonds and moves are net changes, since a like atom can drop into the hole. Only these products were tried.", "from_this_surface": [{"leaves_as": "Ag(g)", "its_unpaired_electrons_in_r²SCAN+rVV10": 1, "energy_eV": {"r²SCAN+rVV10": 3.29, "RPBE": 2.08, "rev-vdW-DF2": 2.9}, "methods_on_the_sign": "they agree", "bonds_cut": {"Ag–Ag": 7, "Ag–S": 2}, "net_bonds_gained_by_the_rest": {"Ag–S": 5}, "atoms_tried": 12, "largest_move_of_the_rest_Å": 1.99}], "from_the_starting_surface": [{"leaves_as": "Ag(g)", "its_unpaired_electrons_in_r²SCAN+rVV10": 1, "energy_eV": {"r²SCAN+rVV10": 3.88, "RPBE": 2.57, "rev-vdW-DF2": 3.41}, "methods_on_the_sign": "they agree", "bonds_cut": {"Ag–Ag": 9}, "atoms_tried": 1, "largest_move_of_the_rest_Å": 0.06}]}, "the_modified_layer": {"about": "All in r²SCAN+rVV10, as means over each group. For the surface's own atoms, two numbers are the values before and after the modification. Bonds are judged by distance. A back bond joins two of the starting surface's atoms, other than H and terminal groups, and counts as broken once it's 25% longer or another atom has gone into it. ICOHP (more negative for a stronger covalent bond, and not a bond energy) and the bond order ICOBI come from our DFT code's own, still provisional projection, and compare only between bonds of the same elements. Bader's charges are left out where their basins are in doubt. Löwdin's depend on the projection, and show only trends.", "added_atoms": [{"atoms": "2 S, bonded to 4 Ag", "height_over_those_Å": 1.35, "Bader_charge_e": -0.63, "Löwdin_charge_e": -0.74, "S–Ag": {"length_Å": 2.518, "range_Å": [2.38, 2.74], "ICOHP_eV": -1.65, "ICOBI": 0.3}}, {"atoms": "1 S, bonded to 3 Ag", "height_over_those_Å": 1.65, "Bader_charge_e": -0.57, "Löwdin_charge_e": -0.7, "S–Ag": {"length_Å": 2.429, "ICOHP_eV": -2.01, "ICOBI": 0.36}}, {"atoms": "1 S, bonded to 7 Ag", "height_over_those_Å": 0.97, "Bader_charge_e": -0.68, "Löwdin_charge_e": -0.84, "S–Ag": {"length_Å": 2.772, "range_Å": [2.58, 3.0], "ICOHP_eV": -0.78, "ICOBI": 0.14}}], "lowest_and_highest_added_atom_over_the_starting_top_Å": [-0.03, 1.94], "mean_distance_to_the_nearest_like_added_atom_Å": {"S": 4.33}, "the_surface's_atoms": [{"atoms": "12 Ag, bonded to 1 S of the added atoms", "rise_Å": 0.02, "Bader_charge_e": [-0.01, 0.13], "change_of_Löwdin_charge_e": 0.19, "back_bonds_an_atom": {"before": 9.8, "kept": 9.2, "broken": 0.5, "new": {"Ag": 0.1}}, "kept_back_bonds": {"to": "Ag", "length_Å": [2.881, 2.884], "ICOHP_eV": [-0.61, -0.58], "ICOBI": [0.094, 0.087]}}, {"atoms": "2 Ag, bonded to 2 S of the added atoms", "rise_Å": 0.03, "Bader_charge_e": [-0.02, 0.22], "change_of_Löwdin_charge_e": 0.31, "back_bonds_an_atom": {"before": 9.0, "kept": 8.0, "broken": 1.0}, "kept_back_bonds": {"to": "Ag", "length_Å": [2.881, 2.909], "ICOHP_eV": [-0.62, -0.52], "ICOBI": [0.098, 0.077]}}, {"atoms": "1 lifted Ag, bonded to 2 S of the added atoms", "rise_Å": 2.27, "Bader_charge_e": [-0.02, 0.38], "change_of_Löwdin_charge_e": 0.44, "back_bonds_an_atom": {"before": 9.0, "kept": 1.0, "broken": 8.0, "new": {"Ag": 1.0}}, "kept_back_bonds": {"to": "Ag", "length_Å": [2.882, 2.759], "ICOHP_eV": [-0.67, -0.5], "ICOBI": [0.112, 0.08]}}], "broken_back_bonds_in_the_cell": 8}, "levels_eV": {"work_function_before_and_after": {"r²SCAN+rVV10": [4.5, 5.39], "RPBE": [4.26, 5.12], "rev-vdW-DF2": [4.74, 5.47]}, "its_change": {"r²SCAN+rVV10": 0.88, "RPBE": 0.86, "rev-vdW-DF2": 0.73}}, "other_structures": {"others_that_r²SCAN+rVV10_relaxed_to_within_0.01_to_0.2_eV_a_cell": 8, "some_with_other_sites_or_bonds (which needn't be the next lowest)": [{"r²SCAN+rVV10_energy_above_this_one_eV_a_cell": 0.0, "added_atoms": "4 S bonded to 3 Ag, in an fcc hollow. Broken bonds of the surface's own: 0."}]}, "structure": {"about": "Relaxed in r²SCAN+rVV10, in Cartesian Å, and without its 36 deepest atoms.", "cell": [[9.985, 0.0, 0.0], [-4.993, 8.648, 0.0], [0.0, 0.0, 29.0]], "added": ["S 3.29 8.55 13.33", "S 2.67 1.68 13.33", "S -0.09 5.69 13.08", "S 6.44 3.12 11.36"], "others": ["Ag 0.46 0.84 13.67", "Ag 1.76 5.74 11.49", "Ag 4.23 7.16 11.47", "Ag 1.60 2.94 11.46", "Ag 1.64 8.61 11.43", "Ag 4.25 1.43 11.43", "Ag -0.98 4.17 11.42", "Ag 4.15 4.31 11.41", "Ag -3.31 5.77 11.40", "Ag -3.27 8.62 11.40", "Ag -0.85 7.24 11.39", "Ag 9.09 1.41 11.34", "Ag 0.81 4.32 9.11", "Ag 3.31 5.75 9.10", "Ag -4.15 7.21 9.09", "Ag 5.82 1.41 9.09", "Ag 0.83 7.21 9.07", "Ag 0.80 1.45 9.06", "Ag -1.66 8.65 9.06", "Ag 3.29 2.87 9.05", "Ag 8.32 2.86 9.04", "Ag 3.32 8.61 9.03", "Ag -1.66 5.77 9.02", "Ag 5.83 4.30 9.01"]}, "run_times": ["r²SCAN+rVV10 relaxation of the starting surface in our DFT code, with other functionals' single points (60 atoms): 1,035 s on 16 vCPUs (AMD EPYC).", "r²SCAN+rVV10 relaxations of a gas in our DFT code, with other functionals' single points, 5 runs (1 to 3 atoms): 29 to 671 s each on 8 vCPUs (AMD EPYC).", "relaxations with the treatment undone, on the learned potential PET-MAD-S (1.6): 21 s on 32 vCPUs (AMD EPYC).", "r²SCAN+rVV10 relaxations of the surfaces that products leave behind, in our DFT code, with other functionals' single points, 2 runs (59 to 63 atoms): 558 to 952 s each on 32 vCPUs (AMD EPYC).", "basin hopping on the learned potentials PET-MAD-XS and PET-MAD-S (1.6), 2 runs (64 atoms): 735 to 749 s each on 16 vCPUs (AMD EPYC, Intel Xeon).", "random changes to structures, with no calculation, 2 runs: 6 s each on 4 vCPUs (AMD EPYC).", "relaxations with a learned potential, and not DFT, 4 runs (64 atoms): 1 to 18 s each on one shared H100.", "r²SCAN+rVV10 relaxations of a coverage's candidates in our DFT code, with other functionals' single points (64 atoms): 2,312 s on 32 vCPUs (AMD EPYC)."]}